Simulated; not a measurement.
{"formula": "La4Zr3O12", "space_group": "P1", "property": "relaxed structure and formation energy", "method": {"name": "r²SCAN", "program": "dft", "known_error": "On oxides and halides in our tests, it missed measured formation enthalpies by 0.07 eV per atom and volumes by 1% on average. Its competing phases and elements may have used any of our builds. Put on one zero, their energies agreed within 0.13 meV per atom in nine of ten, but about one magnetic run in fifty ended in another state."}, "notes": ["The hull is built from a list of measured and predicted phases of these elements, in the same method. Most of those were relaxed by a learned potential and then loosely by DFT, which in a few left the potential's cell as it was.", "In our tests the cohesive energies of 22 transition metals missed by 0.4 eV per atom on average, and a compound carries its elements' errors in proportion.", "A label such as La1 counts that element's sites, in the structure's order.", "The formation energy is relative to double hcp La, ω-Zr (lower in r²SCAN than its usual form) and O₂ molecules.", "The gap in r²SCAN is typically 20 to 30% too narrow, by our tests."], "values": {"formation_energy_eV_per_atom": -3.721, "energy_above_hull_meV_per_atom": 65, "cohesive_energy_eV_per_atom": 7.24, "band_gap_eV": 4.38, "gap_is_direct": false, "least_direct_gap_eV": 4.44, "density_g_per_cm3": 6.07, "volume_Å3_per_atom": 14.69, "magnetic_order": "none", "dimensions_of_bonding": 3, "is_polar": true, "nearest_neighbours_Å": {"Zr–O": 2.06, "La–O": 2.33}, "neighbours": {"La1, La2, La3 and La4": "7 O at 2.33 to 2.75 Å", "Zr1": "7 O at 2.08 to 2.44 Å", "Zr2": "6 O at 2.06 to 2.18 Å [ZrO₆ octahedron, angles 75 to 104°]", "Zr3": "7 O (6 at 2.07 to 2.26 and 1 at 2.72 Å)", "O1": "2 Zr at 2.06 and 2.20 Å (143° apart) and 2 La at 2.55 and 2.75 Å", "O2, O4, O5, O8 and O12": "1 Zr at 2.07 to 2.26 Å and 3 La at 2.34 to 2.59 Å", "O3": "2 Zr at 2.07 and 2.44 Å and 2 La at 2.45 and 2.62 Å", "O6, O7 and O11": "2 Zr at 2.15 to 2.24 Å and 2 La at 2.33 to 2.59 Å", "O9": "3 Zr (1 at 2.15, 1 at 2.20 and 1 at 2.30 Å) and 1 La at 2.72 Å", "O10": "2 Zr at 2.09 and 2.72 Å and 2 La at 2.37 and 2.38 Å"}, "shortest_distances_of_other_pairs_Å": {"Zr–Zr": 3.58, "La–La": 3.6, "La–Zr": 3.6}, "lowest_mixture_of_other_formulas": [{"formula": "La2Zr2O7", "space_group": "Fd-3m", "share_of_atoms": 0.868, "formation_energy_eV_per_atom": -3.801, "structure_is_from": "the Materials Project"}, {"formula": "La2O3", "space_group": "P-3m1", "share_of_atoms": 0.132, "formation_energy_eV_per_atom": -3.683, "structure_is_from": "the Materials Project"}], "energy_above_that_mixture_meV_per_atom": 65}, "structure": {"cell": {"a": 6.622, "b": 6.635, "c": 6.638, "alpha": 98.03, "beta": 98.81, "gamma": 100.44}, "sites": [["La", "1a", 0, 0, 0], ["La", "1a", 0.0981, 0.2662, 0.5671], ["La", "1a", 0.4024, 0.788, 0.7201], ["La", "1a", 0.5629, 0.0938, 0.2636], ["Zr", "1a", 0.3245, 0.5352, 0.1561], ["Zr", "1a", 0.7177, 0.4068, 0.8758], ["Zr", "1a", 0.8445, 0.7008, 0.4631], ["O", "1a", 0.023, 0.3791, 0.9584], ["O", "1a", 0.1016, 0.9446, 0.6737], ["O", "1a", 0.1052, 0.5824, 0.4159], ["O", "1a", 0.275, 0.2513, 0.2676], ["O", "1a", 0.2855, 0.81, 0.0546], ["O", "1a", 0.3974, 0.4544, 0.8392], ["O", "1a", 0.5244, 0.7588, 0.4076], ["O", "1a", 0.6384, 0.0971, 0.9184], ["O", "1a", 0.663, 0.4872, 0.1846], ["O", "1a", 0.7522, 0.3183, 0.5696], ["O", "1a", 0.7701, 0.6994, 0.7692], ["O", "1a", 0.8801, 0.9529, 0.3097]], "relaxed_in": "r²SCAN", "before_relaxation": {"source": "a guess, made by putting other elements into another crystal's structure, and relaxing or resizing it with learned potentials", "space_group": "P1", "cell": {"a": 6.601, "b": 6.643, "c": 6.645, "alpha": 98.46, "beta": 99.18, "gamma": 100.3}, "sites": [["La", "1a", 0, 0, 0], ["La", "1a", 0.0996, 0.2658, 0.5688], ["La", "1a", 0.4034, 0.7855, 0.7213], ["La", "1a", 0.5622, 0.091, 0.2649], ["Zr", "1a", 0.3285, 0.5337, 0.1576], ["Zr", "1a", 0.7197, 0.4045, 0.8778], ["Zr", "1a", 0.8468, 0.704, 0.4634], ["O", "1a", 0.0261, 0.3795, 0.9617], ["O", "1a", 0.1044, 0.9466, 0.6765], ["O", "1a", 0.105, 0.5811, 0.4209], ["O", "1a", 0.2761, 0.2516, 0.2697], ["O", "1a", 0.2853, 0.8068, 0.0555], ["O", "1a", 0.4003, 0.4538, 0.8426], ["O", "1a", 0.5244, 0.7594, 0.4091], ["O", "1a", 0.6394, 0.0957, 0.9209], ["O", "1a", 0.6658, 0.4842, 0.19], ["O", "1a", 0.7481, 0.3018, 0.5761], ["O", "1a", 0.7722, 0.6956, 0.7678], ["O", "1a", 0.882, 0.9513, 0.3091]]}}, "notes_on_the_results": {"notes": ["DFT reaches this structure both by itself and after a learned potential has taken the relaxation's first steps. No distortion of lower symmetry was looked for, except any that an order of spins or orbitals brings, so the crystal may be unstable against one.", "Through its 7 O, La1 shares edges with 6 La and 3 Zr, and corners with 3 Zr. Through their 7 O, La2 to La4 each share edges with 4 La and 5 Zr, and corners with 2 La and 1 Zr. Through their 7 O, Zr1 and Zr3 each share edges with 7 La and 2 Zr, and corners with 1 La and 2 Zr. Through its 6 O, Zr2 shares edges with 4 La and 2 Zr, and corners with 4 La and 2 Zr (Zr–O–Zr 134 to 143°).", "Another structure of this formula, one built by analogy with a form of Y₄Zr₃O₁₂, in space group P-1, lies 24 meV per atom below the crystal. That structure has a formation energy of −3.744 eV per atom and 15.0 Å³ per atom, and is listed with 19 atoms in its primitive cell. On its own mesh of k-points, that structure's gap is 4.4 eV in r²SCAN.", "No moments survive from a start with parallel spins.", "The band gap is indirect, from the zone-boundary point k = (0.5, 0, 0) to the zone-boundary point k = (−0.5, 0.5, 0.5). The least direct gap lies at Γ. Here k is in the reciprocal axes of the conventional cell."]}, "run_times": {"relaxation_and_ground_state": ["The learned potential PET-MAD, first guess at the structure, which DFT may not use (19 atoms): 16 s on 4 vCPUs (AMD EPYC).", "r²SCAN single point, 3 runs (19 atoms): from 10 s (36 k-points, spin-polarised) to 22 s (168 k-points) on 16 vCPUs (AMD EPYC), summing to 45 s.", "r²SCAN relaxation, 2 runs (19 atoms): 12 s (3×3×3 k-mesh, 6 steps) and 14 s (36 k-points, 7 steps) on 16 vCPUs (AMD EPYC).", "r²SCAN single point with band energies, 2 runs (19 atoms, 36 k-points): 14 s (bands at 44 k-points) and 29 s (bands at 154 k-points) on 16 vCPUs (AMD EPYC).", "r²SCAN single point with band energies (19 atoms, 36 k-points, bands at 15 k-points): 27 s on 4 vCPUs (AMD EPYC).", "Together these used 33 vCPU-minutes."]}}